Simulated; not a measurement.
{"formula": "Ce2HfSe5", "space_group": "Pnma", "property": "magnetic ground state among collinear orders", "method": {"name": "r²SCAN", "program": "dft", "known_error": "On compounds of Ce, Yb and the actinides in our tests, it told rightly whether a magnet has a net moment or is an antiferromagnet in 29 of 41, and gave moments to 30 of 43 that have no magnetic order. Its competing phases and elements may have used any of our builds. Put on one zero, their energies agreed within 0.13 meV per atom in nine of ten, but about one magnetic run in fifty ended in another state."}, "notes": ["The moments are spins alone, and a site's is that within a sphere whose radius is about 0.4 of its atom's shortest bond.", "The values with spin–orbit coupling rest on a further run, with no atom moved and the spins started along c. All the others leave it out. A small change in Ce's spin doesn't show that the coupling matters little.", "r²SCAN leaves the 4f electron of trivalent Ce at the Fermi level, which can make an insulator a metal. A partly filled 4f shell has several states in r²SCAN, and a calculation can end in one that is up to 0.1 eV per atom above the lowest.", "Beside the open 4f shell of trivalent Ce, Eu or Yb, the gap in r²SCAN usually opens at the 4f levels, and was 4 to 8 times too narrow in our tests on five oxides.", "The moment on Ce is the spin alone, without the orbital moment, which opposes the spin and is usually larger."], "caution": "Some of these results are doubtful; see the notes after them.", "structure": {"cell": {"a": 12.106, "b": 8.416, "c": 7.745}, "sites": [["Ce", "8d", 0.1753, 0.0009, 0.0409], ["Hf", "4c", 0.4924, 0.25, 0.0747], ["Se", "4c", 0.2063, 0.25, 0.3277], ["Se", "4c", 0.3148, 0.25, 0.8502], ["Se", "4c", 0.4941, 0.25, 0.4439], ["Se", "8d", 0.0808, 0.0362, 0.6696]], "relaxed_in": "r²SCAN", "starting_structure": "a calculated one from the Materials Project"}, "values": {"magnetic_order": "ferromagnetic", "kind_of_order_is_decided_in_this_method": false, "net_moment_μB_per_formula_unit": 2.0, "magnetisation_T": 0.12, "site_moments_μB": {"Ce": 1.0}, "with_spin_orbit": {"sizes_of_spin_moments_μB": {"Ce": 0.99}, "net_spin_moment_μB_per_formula_unit": 1.98}, "without_it_on_the_same_k_points": {"sizes_of_spin_moments_μB": {"Ce": 1.0}, "net_spin_moment_μB_per_formula_unit": 2.0}, "list_of_orders": [{"order": "parallel spins", "energy_meV_per_magnetic_atom": 0}, {"order": "spins opposed in none of the Ce–Ce pairs at 4.19 Å, half at 4.27 Å, 1/3 at 6.00 Å and half at 6.87 Å", "energy_meV_per_magnetic_atom": 0.0}, {"order": "spins opposed in none of the Ce–Ce pairs at 4.19 Å, all at 4.27 Å, 2/3 at 6.00 Å and all at 6.87 Å", "energy_meV_per_magnetic_atom": 0.2}, {"order": "spins opposed in none of the Ce–Ce pairs at 4.19 Å, all at 4.27 Å, all at 6.00 Å and none at 6.87 Å", "energy_meV_per_magnetic_atom": 0.6}]}, "ground_state": {"method": "r²SCAN", "program": "dft", "energy_above_hull_meV_per_atom": 0}, "notes_on_the_results": {"notes": ["By their coarse meshes of k-points, the list's energies can be several meV off.", "The lowest orders that were compared lie within 1 meV per magnetic atom of each other, so in this method the crystal would order only below about 10 K, if at all, unless other pairs of spins couple more strongly.", "The magnetic order is undecided, since the lowest states are too close to rank with confidence. One of them has a net moment of 1.0 μB per formula unit, and the values are for another. The pairs that Se bridges at over 140° are Ce–Se–Ce at 6.00 Å (146 to 163°) and 6.87 Å (160°).", "This is the lowest state found from 35 collinear starts. The list's distances and energies, per Ce, are from rougher runs with fewer k-points, on the structure relaxed from parallel spins. The gap depends on the order: in r²SCAN and on the same k-points, another state, with a net moment of 1.0 μB per formula unit, has a gap that is 0.07 eV wider. In the rougher runs, an opposed order at +1.9 meV per Ce has a gap in r²SCAN that is 0.21 eV wider than parallel spins'. The list leaves out further states, from +0.6 up."]}}